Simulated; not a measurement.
{"formula": "Ca2TiPt4Si3", "space_group": "P-4m2", "property": "relaxed structure and formation energy", "method": {"name": "r²SCAN", "program": "dft", "known_error": "On alloys and other crystals with few anions or none in our tests, it missed measured formation enthalpies by 0.05 eV per atom and volumes by 1.5% on average. Its competing phases and elements may have used any of our builds. Put on one zero, their energies agreed within 0.13 meV per atom in nine of ten, but about one magnetic run in fifty ended in another state."}, "notes": ["A learned potential took the relaxation's first steps, and DFT finished it. No distortion of lower symmetry was looked for, except any that an order of spins or orbitals brings, so the crystal may be unstable against one.", "The values with spin–orbit coupling rest on a further run, with no atom moved. All the others leave it out.", "The hull is built from a list of measured and predicted phases of these elements, in the same method. Most of those were relaxed by a learned potential and then loosely by DFT, which in a few left the potential's cell as it was.", "In our tests the cohesive energies of 22 transition metals missed by 0.4 eV per atom on average, and a compound carries its elements' errors in proportion.", "The states at the Fermi level are averaged over about 0.1 eV.", "A label such as Pt1 counts that element's sites, in the structure's order.", "Our list of phases has no other structure of this formula, so none was compared."], "structure": {"cell": {"a": 4.086, "c": 10.598}, "sites": [["Ca", "2g", 0, 0.5, 0.2575], ["Ti", "1a", 0, 0, 0], ["Pt", "1c", 0.5, 0.5, 0.5], ["Pt", "1d", 0, 0, 0.5], ["Pt", "2g", 0, 0.5, 0.8579], ["Si", "1b", 0.5, 0.5, 0], ["Si", "2g", 0, 0.5, 0.6327]], "relaxed_in": "r²SCAN", "before_relaxation": {"source": "a calculated one from the Alexandria database", "space_group": "P-4m2", "cell": {"a": 4.124, "c": 10.6}, "sites": [["Ca", "2g", 0, 0.5, 0.2574], ["Ti", "1a", 0, 0, 0], ["Pt", "1c", 0.5, 0.5, 0.5], ["Pt", "1d", 0, 0, 0.5], ["Pt", "2g", 0, 0.5, 0.8577], ["Si", "1b", 0.5, 0.5, 0], ["Si", "2g", 0, 0.5, 0.6314]]}}, "values": {"formation_energy_eV_per_atom": -1.027, "energy_above_hull_meV_per_atom": 48, "cohesive_energy_eV_per_atom": 5.58, "band_gap_eV": 0.0, "states_at_fermi_level_per_eV_per_atom": 0.65, "unenhanced_sommerfeld_coefficient_mJ_per_K2_per_mol_of_atoms": 1.53, "density_g_per_cm3": 9.32, "volume_Å3_per_atom": 17.69, "magnetic_order": "none", "formation_energy_with_spin_orbit_eV_per_atom": -1.018, "band_gap_with_spin_orbit_eV": 0.0, "states_at_fermi_level_with_spin_orbit_per_eV_per_atom": 0.67, "dimensions_of_bonding": 3, "is_polar": false, "nearest_neighbours_Å": {"Pt–Si": 2.39, "Ti–Pt": 2.54, "Ca–Si": 3.11}, "neighbours": {"Ca": "6 Si (4 at 3.11 and 2 at 3.41 Å), 8 Pt (4 at 3.14 and 4 at 3.28 Å) and 2 Ti at 3.41 Å [1 more Si at 3.98 Å]", "Ti": "4 Pt at 2.54 Å, 4 Si at 2.89 Å and 4 Ca at 3.41 Å [distorted cuboctahedron]", "Pt1 and Pt2": "4 Si at 2.48 Å, 4 Pt at 2.89 Å and 4 Ca at 3.28 Å", "Pt3": "3 Si (1 at 2.39 and 2 at 2.54 Å), 2 Ti at 2.54 Å and 4 Ca at 3.14 Å", "Si1": "4 Pt at 2.54 Å, 4 Ti at 2.89 Å and 4 Ca at 3.41 Å [distorted cuboctahedron]", "Si2": "5 Pt (1 at 2.39 and 4 at 2.48 Å) and 4 Ca at 3.11 Å"}, "lowest_mixture_of_other_formulas": [{"formula": "CaPt2Si", "space_group": "Cmcm", "share_of_atoms": 0.4, "formation_energy_eV_per_atom": -1.082, "structure_is_from": "our own calculations"}, {"formula": "CaPtSi", "space_group": "P2_13", "share_of_atoms": 0.3, "formation_energy_eV_per_atom": -1.071, "structure_is_from": "the Materials Project"}, {"formula": "TiPtSi", "space_group": "Pnma", "share_of_atoms": 0.3, "formation_energy_eV_per_atom": -1.069, "structure_is_from": "the Materials Project"}], "energy_above_that_mixture_meV_per_atom": 48}, "notes_on_the_results": {"notes": ["The formation energy is relative to fcc Ca, ω-Ti (lower in r²SCAN than its usual form), fcc Pt and diamond Si.", "No lower state came from starting with parallel or opposed spins. The first, coarse run had moments, which died in the relaxation."]}, "run_times": {"relaxation_and_ground_state": ["The learned potential PET-MAD, first guess at the structure, which DFT may not use (10 atoms): 10 s on 4 vCPUs (Intel Xeon).", "r²SCAN single point, 8 runs (10 atoms): from 13 s (196 k-points, light settings) to 31 s (486 k-points) on 4 vCPUs (AMD EPYC), summing to 2.7 min.", "r²SCAN single point, 3 runs (20 atoms, spin-polarised, light settings): from 14 s (100 k-points) to 26 s (128 k-points) on 16 vCPUs (AMD EPYC), summing to 59 s.", "r²SCAN relaxation, 2 runs (10 atoms, 256 k-points, spin-polarised, 6 steps): 17 to 25 s each on 16 vCPUs (AMD EPYC).", "r²SCAN single point with band energies (10 atoms, 256 k-points, bands at 126 k-points): 14 s on 16 vCPUs (AMD EPYC).", "r²SCAN single point with density of states (10 atoms, 147 k-points, 1,176-point k-mesh for the density of states): 20 s on 4 vCPUs (AMD EPYC).", "r²SCAN+SOC single point with density of states (10 atoms, 147 k-points, 1,176-point k-mesh for the density of states): 32 s on 16 vCPUs (AMD EPYC).", "Together these used 52 vCPU-minutes."]}}